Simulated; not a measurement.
{"formula": "La2MnGaO6", "space_group": "P2_1/c", "property": "electronic permittivity and Born charges", "method": {"name": "HSE06 perturbation theory, with the ions held, on the structure from r²SCAN+U (U = 1.7 eV on Mn), in its magnetic order", "program": "dft", "known_error": "In our tests of HSE06 on 15 magnetic insulators, beside four in which it gave no value or didn't finish, the electronic permittivity was typically 6% from the measured one, and no crystal's mean error was much over 10%, except in two compounds of Eu, whose values were 20 and 51% too high."}, "notes": ["The indices and the reflectance, at normal incidence, hold well below the gap and above the vibrations, and the polarisability is by Clausius and Mossotti's relation. A single permittivity is a mean over directions, and the single index and the reflectance follow from the mean electronic permittivity. The principal indices are listed lowest first, and the birefringence is their spread.", "Tensors have x along a and y in the plane of a and b, and a Born tensor is that of the atom at its site's listed position, with a row for each direction of the field. An element's sites are numbered in the structure's order.", "The structure's stability wasn't tested in HSE06.", "The remaining notes are on the crystal's structure and ground state.", "In our tests on oxides, the gap in r²SCAN with a U missed measured ones by 0.5 eV on average, and was about as often too wide as too narrow.", "r²SCAN+U can choose the wrong magnetic order, or give one to a crystal that really has none."], "caution": "Some of these results are doubtful; see the notes after them.", "values": {"electronic_permittivity": 4.73, "refractive_index": 2.17, "principal_refractive_indices": [2.098, 2.192, 2.23], "birefringence": 0.132, "reflectance_below_the_gap": 0.137, "electronic_polarisability_Å3_per_formula_unit": 16.0, "electronic_permittivity_tensor": [[4.92, 0, -0.17], [0, 4.81, 0], [-0.17, 0, 4.46]], "born_charges_e": [{"site": "La", "mean": 4.23, "tensor": [[4.46, 0.23, -0.2], [0.11, 4.16, 0], [-0.09, -0.01, 4.07]]}, {"site": "Mn", "mean": 3.28, "tensor": [[3.52, 0.06, -0.25], [0.04, 3.47, 0.05], [-0.4, -0.01, 2.85]]}, {"site": "Ga", "mean": 3.68, "tensor": [[3.92, 0.17, 0.15], [-0.08, 3.82, -0.1], [0, -0.02, 3.3]]}, {"site": "O1", "mean": -2.56, "tensor": [[-2.59, 0.55, 0.12], [0.56, -2.83, -0.18], [0.09, -0.17, -2.27]]}, {"site": "O2", "mean": -2.56, "tensor": [[-2.82, -0.52, 0.11], [-0.54, -2.61, 0.03], [0.12, -0.05, -2.25]]}, {"site": "O3", "mean": -2.59, "tensor": [[-2.78, 0.15, 0.02], [0.18, -2.37, 0.01], [0.08, 0.03, -2.62]]}]}, "structure": {"cell": {"a": 5.471, "b": 5.462, "c": 9.683, "beta": 123.35}, "sites": [["La", "4e", 0.2407, 0.0257, 0.7483], ["Mn", "2a", 0, 0, 0], ["Ga", "2d", 0.5, 0, 0.5], ["O", "4e", 0.1763, 0.2247, 0.4603], ["O", "4e", 0.2319, 0.717, 0.4582], ["O", "4e", 0.3406, 0.0111, 0.2659]], "relaxed_in": "r²SCAN+U (U = 1.7 eV on Mn)", "starting_structure": "a calculated one from the Materials Project"}, "ground_state": {"method": "r²SCAN+U", "program": "dft", "energy_above_hull_meV_per_atom": 15, "magnetic_order": "ferromagnetic"}, "notes_on_the_results": {"notes": ["Where the gap without exact exchange is narrow or closed, as it is here, HSE06's electronic permittivity can be far off.", "The remaining notes are on the crystal's structure and ground state.", "The gap depends on the magnetic order: on the k-points of the final runs in r²SCAN+U, an order with opposed spins at +1.0 meV per Mn has a gap about 0.4 eV wider than the given order's."]}, "run_times": {"this_property": ["HSE06 single point (20 atoms, 24 k-points, spin-polarised): 3.2 min on 16 vCPUs (Intel Xeon).", "HSE06 DFPT permittivity and Born charges with their ground state (20 atoms, 24 k-points, further k-points of its own for the field's response, spin-polarised): 4.4 min on 32 vCPUs (Intel Xeon).", "Together these used 3.2 vCPU-hours."]}}